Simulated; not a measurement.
{"formula": "Li2Mo4O13", "space_group": "P-1", "property": "Bader charges", "method": {"name": "r²SCAN, with Bader's analysis of the density", "program": "our DFT code", "known_error": "In our tests on over 100 crystals, our DFT code's and VASP's mean charges of an element differed by 0.01 e in the median, and by about 0.3 e at most, in perchlorates, where our DFT code's match a calculation with all the electrons."}, "notes": ["Sites are numbered by element in the order of the structure's list, and are given only where an element's atoms differ by 0.05 e or more.", "A Bader charge is not an oxidation state: in a salt it's usually smaller, and in an alloy it also counts how the atoms share the space.", "Our own script averages the atoms' charges, and gives any maximum of the density on a bond between two like atoms of a non-metal or metalloid to those atoms.", "The remaining notes are on the crystal's structure and ground state.", "The gap in r²SCAN is typically 20 to 30% too narrow, by our tests."], "structure": {"cell": {"a": 8.239, "b": 8.572, "c": 11.46, "alpha": 96, "beta": 109.55, "gamma": 95.28}, "sites": [["Li", "2i", 0.1964, 0.4854, 0.0001], ["Li", "2i", 0.282, 0.1201, 0.625], ["Li", "2i", 0.3227, 0.9192, 0.3694], ["Mo", "2i", 0.0092, 0.4185, 0.6366], ["Mo", "2i", 0.0357, 0.2082, 0.3599], ["Mo", "2i", 0.1475, 0.8412, 0.0306], ["Mo", "2i", 0.3548, 0.7707, 0.6344], ["Mo", "2i", 0.3833, 0.5623, 0.3619], ["Mo", "2i", 0.4548, 0.1777, 0.9646], ["O", "1a", 0, 0, 0], ["O", "2i", -0.001, 0.328, 0.0046], ["O", "2i", 0.0459, 0.8249, 0.7999], ["O", "2i", 0.0902, 0.4333, 0.7934], ["O", "2i", 0.108, 0.271, 0.5786], ["O", "2i", 0.1242, 0.6008, 0.6], ["O", "2i", 0.1696, 0.4109, 0.3834], ["O", "2i", 0.1629, 0.8914, 0.6116], ["O", "2i", 0.1827, 0.0773, 0.4059], ["O", "2i", 0.2271, 0.8738, 0.1905], ["O", "2i", 0.221, 0.7006, 0.409], ["O", "2i", 0.2981, 0.5181, 0.2049], ["O", "2i", 0.3181, 0.7109, -0.0009], ["O", "2i", 0.35, 0.9971, 0.0067], ["O", "2i", 0.3519, 0.3291, 0.002], ["O", "2i", 0.3762, 0.1437, 0.8044], ["O", "2i", 0.4312, 0.7789, 0.7916], ["O", "2i", 0.464, 0.5917, 0.5853], ["O", "2i", 0.4724, 0.2702, 0.6133], ["O", "2i", 0.4742, 0.9222, 0.5994]], "relaxed_in": "r²SCAN", "starting_structure": "a calculated one from the Materials Project"}, "values": {"mean_charges_e": {"Li": 0.92, "Mo": 2.79, "O": -1.0}, "charges_of_unlike_sites_e": {"O1": -1.07, "O2": -0.93, "O3": -0.88, "O4": -0.81, "O5": -1.02, "O6": -1.21, "O7": -1.17, "O8": -1.09, "O9": -0.95, "O10": -0.92, "O11": -1.17, "O12": -0.81, "O13": -1.11, "O14": -1.17, "O15": -0.92, "O16": -0.95, "O17": -0.83, "O18": -1.16, "O19": -0.91, "O20": -0.94}, "mean_basin_volumes_Å3": {"Li": 3.1, "Mo": 9.5, "O": 15.4}}, "ground_state": {"method": "r²SCAN", "program": "our DFT code", "energy_above_hull_meV_per_atom": 9, "magnetic_order": "none"}, "notes_on_the_results": {"notes": ["The basins leave out 3% of the cell, where the density is under 0.001 electrons per bohr³."]}, "run_times": {"this_property": ["Our DFT code, r²SCAN single point with Bader charges (57 atoms, 72 k-points): 76 s on 16 vCPUs (AMD EPYC)."]}}